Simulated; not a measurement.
{"formula": "Bi14Mo5O36", "space_group": "C2", "property": "surface energy and band edges", "of": {"face": "(5 1 -1)", "terminations": ["Bi2O4, with Bi at 0.29 Å beneath it as cut", "Bi, with 2 O at 0.55 Å beneath it as cut"]}, "method": {"name": "r²SCAN on a slab", "program": "dft"}, "notes": ["The slab's two sides differ, so its energy and stress are their means, and any pair of numbers is in the order of the terminations.", "The slab is bare and stoichiometric. A learned potential (PET-OMat) chose its cut.", "The values leave out spin–orbit coupling."], "caution": "Some of these results are doubtful; see the notes after them.", "structure": {"cell": {"a": 34.482, "b": 5.665, "c": 8.664, "beta": 99.48}, "sites": [["Bi", "4c", 0.0263, 0, 0.327], ["Bi", "4c", 0.0518, 0.5, 0.6067], ["Bi", "4c", 0.1049, 0.4772, 0.2676], ["Bi", "4c", 0.1301, 0.9735, 0.557], ["Bi", "4c", 0.1805, 0.0077, 0.2252], ["Bi", "4c", 0.2101, 0.5616, 0.5322], ["Bi", "4c", 0.2414, 0.0032, 0.8111], ["Mo", "2a", 0, 0.4906, 0], ["Mo", "4c", 0.0813, 0.9862, 0.94], ["Mo", "4c", 0.1611, 0.5157, 0.9007], ["O", "2b", 0, 0.2136, 0.5], ["O", "2b", 0, 0.7106, 0.5], ["O", "4c", 0.0137, 0.3199, 0.8451], ["O", "4c", 0.0393, 0.6707, 0.0896], ["O", "4c", 0.0451, 0.8552, 0.7942], ["O", "4c", 0.0683, 0.1389, 0.1049], ["O", "4c", 0.0733, 0.2666, 0.4287], ["O", "4c", 0.0764, 0.7555, 0.4466], ["O", "4c", 0.1052, 0.1895, 0.8351], ["O", "4c", 0.1181, 0.7768, 0.0165], ["O", "4c", 0.1282, 0.6139, 0.7291], ["O", "4c", 0.1497, 0.2128, 0.3777], ["O", "4c", 0.1525, 0.7272, 0.3924], ["O", "4c", 0.1559, 0.3711, 0.0839], ["O", "4c", 0.1918, 0.3157, 0.819], ["O", "4c", 0.195, 0.7467, 0.9577], ["O", "4c", 0.198, 0.9095, 0.6251], ["O", "4c", 0.2317, 0.7313, 0.3422], ["O", "4c", 0.2329, 0.2142, 0.3064]], "relaxed_in": "r²SCAN", "starting_structure": "a calculated one from the Materials Project", "slab": {"atoms": 275, "thickness_A": 20.3, "surface_cell": {"a": 10.35, "b": 19.88, "gamma": 89.4}}}, "values": {"mean_surface_energy_J_per_m2": null, "ionisation_energy_eV": null, "electron_affinity_eV": null}, "ground_state": {"method": "r²SCAN", "program": "dft", "energy_above_hull_meV_per_atom": 1, "magnetic_order": "none"}, "notes_on_the_results": {"notes": ["As cut, the slab has an electric field inside, from a polar cut or from charge that passes between its sides, and it wasn't relaxed. Another termination of this face needn't have one. Such a field tilts a slab's levels, and makes its energy depend on its thickness. So its figures are unreliable, and none is given as a value.", "The cut breaks 10.7 Bi–O (2.17 to 2.67 Å) and 0.5 Mo–O (2.43 Å) bonds per nm², besides 6.8 Bi–O (2.71 to 3.03 Å) contacts, for the two new faces together.", "The remaining notes are on the crystal's structure and ground state.", "Without spin–orbit coupling, a wide gap in r²SCAN of an oxide of Bi is typically within about 10% of the measured edge of absorption."], "on_the_method": {"known_error": "None applies, since it gives no value."}}, "run_times": {"this_property": ["The learned potential PET-OMat, first guess at the structure, which DFT may not use (55 atoms): 21 s on 4 vCPUs (Intel Xeon).", "The learned potential PET-OMat, screening and relaxations of candidate slabs, 6 runs: from 11 s (at most 128 atoms) to 16 min (at most 128 atoms, 8 faces) on 16 vCPUs, summing to 42 min.", "r²SCAN single point, 25 runs: from 17 s (55 atoms, 6 k-points, cell with vacuum) to 20 min (165 atoms, 30 k-points, cell with vacuum) on 16 vCPUs (AMD EPYC), summing to 1.9 h.", "r²SCAN single point, 3 runs (cell with vacuum): from 12 min (165 atoms, 40 k-points) to 47 min (275 atoms, 18 k-points) on 32 vCPUs, summing to 85 min.", "r²SCAN relaxation in a fixed cell, 7 runs (cell with vacuum): from 40 s (55 atoms, 6 k-points, 9 steps) to 39 min (165 atoms, 8 k-points, 14 steps) on 16 vCPUs, summing to 61 min.", "r²SCAN single point with band energies, 4 runs: from 30 s (55 atoms, 15 k-points, bands at 1 k-point) to 17 min (165 atoms, 30 k-points, bands at 14 k-points, cell with vacuum) on 16 vCPUs (AMD EPYC), summing to 26 min.", "HSE06 single point with band energies (55 atoms, 15 k-points, bands at 6 k-points): 3.0 min on 32 vCPUs (AMD EPYC).", "HSE06 single point, 2 runs (55 atoms, 6 k-points, cell with vacuum): 18 to 21 min each on 16 vCPUs (AMD EPYC).", "Together these used 123 vCPU-hours.", "These runs were for 7 cuts of its faces together."]}}